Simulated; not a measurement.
{"formula": "CaPtAuSb2", "space_group": "P2_1/m", "property": "Bader charges", "method": {"name": "r²SCAN, with Bader's analysis of the density", "program": "our DFT code", "known_error": "In our tests on over 100 crystals, our DFT code's and VASP's mean charges of an element differed by 0.01 e in the median, and by about 0.3 e at most, in perchlorates, where our DFT code's match a calculation with all the electrons."}, "notes": ["Sites are numbered by element in the order of the structure's list, and are given only where an element's atoms differ by 0.05 e or more.", "A Bader charge is not an oxidation state: in a salt it's usually smaller, and in an alloy it also counts how the atoms share the space.", "Our own script averages the atoms' charges, and gives any maximum of the density on a bond between two like atoms of a non-metal or metalloid to those atoms.", "Electrons between the atoms, as in an electride, count as an atom's unless the density has a maximum there.", "The values leave out spin–orbit coupling."], "structure": {"cell": {"a": 4.83, "b": 4.564, "c": 10.752, "beta": 90.99}, "sites": [["Ca", "2e", 0.1939, 0.25, 0.2459], ["Pt", "2e", 0.2503, 0.25, 0.6212], ["Au", "2e", 0.8157, 0.25, -0.0013], ["Sb", "2e", 0.3189, 0.25, 0.862], ["Sb", "2e", 0.7485, 0.25, 0.5086]], "relaxed_in": "r²SCAN", "starting_structure": "a calculated one from the Open Quantum Materials Database"}, "values": {"mean_charges_e": {"Ca": 1.49, "Pt": -1.22, "Au": -0.68, "Sb": 0.21}, "charges_of_unlike_sites_e": {"Sb1": 0.07, "Sb2": 0.34}, "mean_basin_volumes_Å3": {"Ca": 15.4, "Pt": 27.2, "Au": 25.1, "Sb": 25.4}}, "ground_state": {"method": "r²SCAN", "program": "our DFT code", "energy_above_hull_meV_per_atom": 110, "magnetic_order": "none"}, "run_times": {"this_property": ["Our DFT code, r²SCAN single point with Bader charges (10 atoms, 384 k-points): 23 s on 16 vCPUs (Intel Xeon)."]}}